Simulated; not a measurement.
{"formula": "SnS2", "space_group": "R-3m", "property": "spin–orbit splittings at the band edges", "method": {"name": "r²SCAN with spin–orbit coupling", "program": "dft", "known_error": "In our tests on 11 semiconductors with no atom heavier than tellurium, r²SCAN's split-off energies were typically 5% under the measured ones (in Carrier and Wei, arXiv:cond-mat/0403409), while its gaps are usually too narrow, and its spin splittings have had only one test against measurement (Sakano et al., arXiv:1205.3005)."}, "notes": ["The bands, and so the gap, were made self-consistent with spin–orbit coupling, with no atom moved.", "The crystal has an inversion, which with time reversal keeps every level twofold, so no band's spins are split.", "Coordinates of k are in the reciprocal axes of the conventional cell.", "The remaining notes are on the crystal's structure and ground state.", "A crystal with this formula and space group has been made, but this one began from another, predicted structure, and needn't have the same arrangement of atoms.", "The gap in r²SCAN+rVV10 is typically 20 to 30% too narrow, by our tests."], "values": {"r²SCAN_gap_without_the_coupling_eV": 1.61, "r²SCAN_gap_with_the_coupling_eV": 1.62, "valence_top_at": "near k = (0.12, 0.13, 0)", "conduction_bottom_at": "near k = (0.49, 0, 0.24)", "valence_spin_splitting_meV": 0, "valence_spin_splitting_coefficient_α_eV_Å": 0, "conduction_spin_splitting_meV": 0, "conduction_spin_splitting_coefficient_α_eV_Å": 0}, "measured": ["Measured on SnS2 (hexagonal, P-3m1): band gap 2.3 eV.", "Measured on SnS2 (2H): band gap 2.18 eV."], "structure": {"cell": {"a": 3.661, "c": 35.928}, "sites": [["Sn", "6c", 0, 0, 0.0829], ["S", "6c", 0, 0, 0.2097], ["S", "6c", 0, 0, 0.3755]], "relaxed_in": "r²SCAN+rVV10", "starting_structure": "a calculated one from the Open Quantum Materials Database"}, "ground_state": {"method": "r²SCAN+rVV10", "program": "dft", "energy_above_hull_meV_per_atom": 0, "magnetic_order": "none"}, "notes_on_the_results": {"notes": ["Without the coupling, neither edge is a threefold level that lies clear of the other bands, so no split-off energy is given."]}, "run_times": {"this_property": ["r²SCAN single point, 2 runs (6 atoms): 6 s (100 k-points) and 7 s (338 k-points) on 4 vCPUs (AMD EPYC).", "r²SCAN single point with band energies, 4 runs (6 atoms, 100 k-points): from 6 s (bands at 27 k-points) to 8 s (bands at 51 k-points) on 4 vCPUs (AMD EPYC), summing to 28 s.", "r²SCAN+SOC single point with band energies (6 atoms, 100 k-points, with a search for the band edges over many further k-points): 9 s on 16 vCPUs (AMD EPYC).", "Together these used 5.1 vCPU-minutes."]}}